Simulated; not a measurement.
{"formula": "Zr4NiSn", "space_group": "P4/mcc", "property": "magnetic ground state among collinear orders", "method": {"name": "r²SCAN", "program": "dft", "known_error": "On metals of V to Ni other than oxides and halides in our tests, it told rightly whether a magnet has a net moment or is an antiferromagnet in 82 of 96, made strong magnets' net moments 14% too large on average, and gave moments to 13 of 22 that have no magnetic order. Its competing phases and elements may have used any of our builds. Put on one zero, their energies agreed within 0.13 meV per atom in nine of ten, but about one magnetic run in fifty ended in another state."}, "notes": ["The moments are spins alone, and a site's is that within a sphere whose radius is about 0.4 of its atom's shortest bond.", "The values with spin–orbit coupling rest on a further run, with no atom moved and the spins started along c. All the others leave it out.", "The polarisation is averaged over about 0.1 eV.", "Moments that are too large can reverse the polarisation's sign, as they do in iron.", "In our tests r²SCAN made most magnetic metals' net moments too large, a few by over half. A weak moment can be several times too large, and even a large one may not be real."], "caution": "Some of these results are doubtful; see the notes after them.", "values": {"magnetic_order": "ferromagnetic", "kind_of_order_is_decided_in_this_method": false, "net_moment_μB_per_formula_unit": 0.1, "magnetisation_T": 0.009, "site_moments_μB": {"Ni": 0.13}, "spin_polarisation_at_fermi_level_percent": 0, "with_spin_orbit": {"net_spin_moment_μB_per_formula_unit": 0.12}, "without_it_on_the_same_k_points": {"net_spin_moment_μB_per_formula_unit": 0.12}, "list_of_orders": [{"order": "parallel spins", "energy_meV_per_magnetic_atom": 0}, {"order": "no moments", "energy_meV_per_magnetic_atom": 1.4}]}, "structure": {"cell": {"a": 6.693, "c": 5.593}, "sites": [["Zr", "8m", 0.1412, 0.3246, 0], ["Ni", "2a", 0, 0, 0.25], ["Sn", "2c", 0.5, 0.5, 0.25]], "relaxed_in": "r²SCAN", "starting_structure": "a calculated one from the Alexandria database"}, "ground_state": {"method": "r²SCAN", "program": "dft", "energy_above_hull_meV_per_atom": 87}, "notes_on_the_results": {"notes": ["By their coarse meshes of k-points, the list's energies can be several meV off.", "The magnetic order is undecided, since the lowest states are too close to rank with confidence. The values are for one of them. DFT often gives a metal weak moments that the real one lacks, so this one's may not be real.", "No state is clearly lower than this one, of those found from seven collinear starts. The list's distances and energies, per Ni, are from rougher runs with fewer k-points, on the structure relaxed from parallel spins. With the full k-points, and relaxed only where that promised a gain, the best other state lies 1.7 meV per Ni higher. One rougher run, whose opposed spins are slight within the atomic spheres, ended 1.1 meV per Ni below parallel spins, and isn't counted among the other states."]}}